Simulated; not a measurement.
{"formula": "MgPt8In2", "space_group": "Immm", "property": "optical response and colour of a metal", "method": {"name": "r²SCAN", "program": "dft", "known_error": "In our tests on 21 metals, its reflectance near 633 nm missed the measured one by 4 percentage points in the median, but by 19 to 28 in copper, TiN and AuAl₂, and in an earlier test by 38 in VN."}, "notes": ["The spectrum is that of independent particles, without local fields or spin–orbit coupling. The free electrons' damping isn't calculated, but taken as 0.1 eV. The transitions between bands are smeared by 0.1 eV, and their lifetimes, which would smooth peaks and dips, are left out.", "A reflectance is a flat surface's at normal incidence, and the colour is that of its mirror reflection in daylight. They and ε are means over polarisations. The film is free-standing and has that mean ε, and the sunlight is AM1.5G. The sphere is far smaller than the wavelength, and a value for a range is a mean over photon energy.", "The lowest plasmon is taken as the first energy at which ε₁ rises through zero with an ε₂ under 2, or under 5 if that zero is sharp."], "values": {"unscreened_plasma_energy_of_free_electrons_eV": 4.18, "least_unscreened_plasma_energy_over_polarisations_eV": 3.7, "polarisation_of_plasmon_and_onset": "along a", "lowest_plasmon_eV": null, "interband_onset_eV": null, "reflectance_percent": {"450 nm": 56, "550 nm": 60, "633 nm": 64, "650 nm": 64}, "permittivity_at_633_nm": {"ε1": -8.4, "ε2": 22}, "interband_ε2": {"0.5 eV": 83, "0.75 eV": 55, "1 eV": 46, "1.25 eV": 39, "1.5 eV": 30, "2 eV": 22, "3 eV": 13, "5 eV": 5.9}, "plasmonic_quality_−ε1/ε2_at_633_nm": 0.37, "colour_CIELAB": {"L*": 82, "a*": 1, "b*": 4, "C*": 4}, "sunlight_absorbed_by_an_opaque_piece_percent": 35, "daylight_through_a_10_nm_film_percent": 22, "width_of_hyperbolic_range_eV": 0.0, "absorption_of_a_small_sphere_in_water_um2_per_um3": {"400 to 700 nm": 16, "700 to 1350 nm": 4.0}, "mean_interband_ε2_from_800_to_2500_nm": 47}, "structure": {"cell": {"a": 3.884, "b": 8.014, "c": 11.869}, "sites": [["Mg", "2a", 0, 0, 0], ["Pt", "4h", 0, 0.2615, 0.5], ["Pt", "4j", 0.5, 0, 0.1704], ["Pt", "8l", 0, 0.2487, 0.1661], ["In", "4i", 0, 0, 0.3524]], "relaxed_in": "r²SCAN", "starting_structure": "a calculated one from the Alexandria database"}, "ground_state": {"method": "r²SCAN", "program": "dft", "energy_above_hull_meV_per_atom": 69, "magnetic_order": "none"}, "notes_on_the_results": {"notes": ["The free electrons' plasma energy is 4.18 eV (4.7 along a, 3.7 along b and 4.1 along c). The plasmon is given for light polarised along a, where the crystal conducts best. That polarisation's ε₁ first rises through zero at 5.42 eV, but with an ε₂ of 5.6 that is too damped to count as a plasmon. That polarisation has no plasmon up to 24 eV.", "For light polarised along a, the ε₂ of the transitions between bands is already over 1 at 0.3 eV, the lowest energy that is looked at, so no onset is given.", "At 633 nm, depending on the polarisation, it reflects 65% along a, 61% along b and 66% along c, a contrast of 5 points.", "The absorption of a small sphere of it in water has no strong, clear peak between 0.5 and 5 eV, but rises to 74 μm² per μm³ by 5 eV. The sphere's plasmon needs ε₁ near −3.5 and a small ε₂.", "From 5.43 eV to 6.53 eV, ε₁ is negative for one polarisation and positive for another, and that is the widest of several such stretches. But to count as hyperbolic it has to be larger in size than ε₂ in both, and no such range is 0.05 eV wide. Within that stretch it comes nearest at 6.36 eV, where ε is −0.41 + 5.8i along a, 0.56 + 6.0i along b and −0.46 + 5.2i along c."]}, "run_times": {"this_property": ["r²SCAN single point with independent-particle optics (11 atoms, 324 k-points, 162-point k-mesh for the optics, 188 bands, k·p interpolation between the k-points): 4.9 min on 4 vCPUs (Intel Xeon)."]}}